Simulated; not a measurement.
{"formula": "Pd4Se", "space_group": "P-42_1c", "property": "Raman spectrum", "method": {"name": "harmonic modes at Γ, from force constants by perturbation theory in r²SCAN", "program": "The DFT code, with our own scripts for the modes and their symmetries", "known_error": "In our tests on 8 metals, half of 23 measured Raman lines were met within 2.1%, but three were 13 to 15% off."}, "notes": ["Only a few kinds of bond are examined in naming a mode's motion, so it may also stretch others.", "The lines' areas aren't calculated.", "The k-points can move a metal's low modes far: in our tests a denser mesh raised one by half in one metal, and made a large imaginary one real in another."], "caution": "Some of these results are doubtful; see the notes after them.", "values": {"lines_allowed_by_symmetry": 17, "strongest_line_cm-1": null, "strongest_line_percent_of_area": null, "strongest_line_efficiency_1e-9_per_cm_per_sr": null, "total_efficiency_1e-9_per_cm_per_sr": null, "lines": [{"frequency_cm-1": 64, "symmetry": "E", "kinetic_energy_and_motion": "Pd 98%"}, {"frequency_cm-1": 80, "symmetry": "B1", "kinetic_energy_and_motion": "Pd 95%"}, {"frequency_cm-1": 92, "symmetry": "E", "kinetic_energy_and_motion": "Pd 70%, Se 30%"}, {"frequency_cm-1": 94, "symmetry": "E", "kinetic_energy_and_motion": "Pd 96%"}, {"frequency_cm-1": 101, "symmetry": "A1", "kinetic_energy_and_motion": "Pd 100%"}, {"frequency_cm-1": 104, "symmetry": "B2", "kinetic_energy_and_motion": "Pd 74%, Se 26%"}, {"frequency_cm-1": 111, "symmetry": "A1", "kinetic_energy_and_motion": "Pd 100%"}, {"frequency_cm-1": 112, "symmetry": "E", "kinetic_energy_and_motion": "Pd 95%"}, {"frequency_cm-1": 124, "symmetry": "B1", "kinetic_energy_and_motion": "Pd 97%"}, {"frequency_cm-1": 134, "symmetry": "A1", "kinetic_energy_and_motion": "Pd 100%"}, {"frequency_cm-1": 147, "symmetry": "B1", "kinetic_energy_and_motion": "Pd 88%"}, {"frequency_cm-1": 148, "symmetry": "E", "kinetic_energy_and_motion": "Pd 88%"}, {"frequency_cm-1": 164, "symmetry": "B2", "kinetic_energy_and_motion": "Pd 93%"}, {"frequency_cm-1": 205, "symmetry": "E", "kinetic_energy_and_motion": "Se 69%, Pd 31%; stretches Pd–Se"}, {"frequency_cm-1": 213, "symmetry": "B2", "kinetic_energy_and_motion": "Se 51%, Pd 49%; stretches Pd–Se"}, {"frequency_cm-1": 216, "symmetry": "B1", "kinetic_energy_and_motion": "Se 81%, Pd 19%; stretches Pd–Se"}, {"frequency_cm-1": 218, "symmetry": "E", "kinetic_energy_and_motion": "Se 63%, Pd 37%; stretches Pd–Se"}], "optical_modes_by_where_symmetry_allows_them": {"Raman": "3A1 + 4B1", "Raman and infrared": "3B2 + 7E", "neither Raman nor infrared": "3A2"}}, "structure": {"cell": {"a": 5.272, "c": 5.691}, "sites": [["Pd", "8e", 0.1296, 0.2681, 0.3441], ["Se", "2a", 0, 0, 0]], "relaxed_in": "r²SCAN", "starting_structure": "a calculated one from the Materials Project"}, "ground_state": {"method": "r²SCAN", "program": "dft", "energy_above_hull_meV_per_atom": 0, "magnetic_order": "none"}, "notes_on_the_results": {"notes": ["In r²SCAN the crystal has no gap, so any laser would be in resonance.", "A separate calculation of its harmonic spectrum, by frozen waves, found no imaginary mode at its own wavevectors."]}, "run_times": {"this_property": ["r²SCAN DFPT Γ-point phonons with their ground state (10 atoms, 588 k-points): 17 min on 16 vCPUs (AMD EPYC)."]}}